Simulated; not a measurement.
{"material": "amorphous SiO₂/largely crystalline HfO₂ with an oxide layer of 50% Al and 50% Ra", "family": "dipole layers between amorphous silica and largely crystalline hafnia", "design": {"dopant": "Ra", "codopant": "Al", "share": 50}, "added_cations_1e14_per_cm2": {"Al": 3.63, "Ra": 3.63}, "method": "Learned potentials made this structure. NEP89 quenched the two films, and PET-MAD relaxed them, and then, with every mass set to 25 u, melted the middle of the stack at 5000 K, held it at 3200 K for 4.5 ps, cooled it to 1400 K in 9 ps and then to 100 K, and relaxed it. r²SCAN at 500 eV (PAW, Γ point, dipole correction) then relaxed it for up to 12 steps, towards 0.12 eV/Å. Atoms tagged 0 stayed where the potentials put them, and those tagged 2 moved as one body. The undoped stacks' and crystalline oxides' values were calculated beforehand in the DFT code, with the same PAW files. A threshold shift is the vacuum step of a blank, which is the same stack with a layer of HfO₂, less this stack's.", "check_against_measurements": "This method missed its check: for six elements, differences between mean shifts were 0.32 V off, where 0.25 was allowed and predicting no change gives 0.44. That supports a large change's direction, and not its size. The other quantities are unchecked. Measured with Al alone, in other stacks: +40 mV for each 10¹⁴/cm² (Suarez-Segovia et al., IEEE Electron Device Letters), and +0.12 V for 0.56 nm of its oxide (Zheng et al., IEEE Transactions on Electron Devices, 2022). No measured shift was compared for Ra.", "limits": "There is no silicon channel, gate metal or fixed charge, and the layer was put at the interface by hand. The potentials have no explicit long-range electrostatics. PET-MAD's energies favour large dipoles more than r²SCAN's do, so it probably exaggerates differences between layers. The slab's free faces can set its gap. The melt's height is fixed by an assumed volume for each oxide, which the added thickness mostly repeats.", "note": "This is one small glass. Its step scatters from glass to glass by 0.6 to 1.2 V, depending on the layer, so only the mean of many is a prediction. A state's shares are as the DFT code divides it among the atoms, and another division would give other shares.", "zero_of_the_shifts": "The blank only adds HfO₂ to HfO₂, which should shift nothing, yet its vacuum step lies 0.26 ± 0.05 V from that of the stack with no layer, for an unknown cause. So the zero of these shifts is unsure by about that much, and those from the blank were mostly more negative than the measured ones.", "threshold_shift_of_all_cells_V": {"mean": -0.494, "standard_error": 0.077, "cells": 127, "mean_from_the_stack_with_no_layer": -0.227}, "r2SCAN": {"vacuum_step_hafnia_less_silica_eV": -0.012, "slab_gap_eV": 4.2, "highest_filled_state_shares": {"Si": 0.0, "O": 0.94, "Hf": 0.04, "Al": 0.01, "Ra": 0.01}, "lowest_empty_state_shares": {"Si": 0.25, "O": 0.67, "Hf": 0.05, "Al": 0.01, "Ra": 0.03}, "threshold_shift_V": -1.516, "largest_force_left_eV_per_angstrom": 0.096, "dopants": {"Al": {"effective_coordination_number": 4.18, "oxygen_bond_angstrom": 1.791, "share_of_its_oxygens_on_Si": 0.15, "share_of_its_oxygens_on_Hf": 0.77}, "Ra": {"effective_coordination_number": 6.68, "oxygen_bond_angstrom": 2.871, "share_of_its_oxygens_on_Si": 0.21, "share_of_its_oxygens_on_Hf": 0.83}}, "Si_O_Si_bridges": 46, "oxygens_on_one_Si": 4, "O_O_bonds": 0}, "structure_from_the_learned_potentials": {"cell_angstrom": [10.5, 10.5, 29.0], "elements": "Si O O O O O O O O O Si O Si O O Si Si Si O O O O Si O O O O O Si O O Si O O O Si Si O O O O O O O O Si O Si O O Si Si Si O Si Si Si Si O O Si O O Si O O O Si O O Si O O O Hf Hf Hf O O Hf Hf O O O O Hf O O O Hf O O Hf O O O Hf O O Hf Hf Hf O Hf O O O O Hf O Hf O O O Hf Hf O O O O Hf O Hf O Hf O O O O Hf O O O O O O O Hf O O O O Hf Hf Al O Al O O O O Ra O Al Al Ra Ra O O O Ra O", "tags": "101111111000101100001001001001001111110001001000101111111000110011000111211211111111222211121212121221211221222221112122212122121222112111211222111111111111111111", "positions_angstrom": [[6.802, 4.374, 11.639], [1.604, 3.578, 8.528], [9.004, 1.689, 9.431], [10.364, 3.487, 10.65], [7.864, 5.571, 11.956], [8.129, 9.754, 9.805], [7.145, 0.105, 12.211], [5.88, 4.743, 10.321], [5.63, 9.282, 10.479], [5.848, 6.997, 8.891], [1.526, 3.075, 6.995], [8.261, 9.441, 5.264], [9.183, 2.391, 10.863], [1.726, 1.472, 6.929], [9.987, 7.108, 11.67], [0.46, 7.743, 12.785], [8.939, 3.014, 5.91], [4.393, 4.19, 6.937], [9.164, 0.213, 7.387], [5.529, 4.785, 5.878], [4.228, 0.902, 10.525], [5.599, 0.946, 6.092], [9.341, 0.075, 5.769], [0.065, 7.203, 14.22], [7.541, 5.536, 7.448], [2.897, 3.779, 6.331], [4.368, 5.087, 15.215], [0.413, 10.182, 5.507], [8.28, 0.438, 8.707], [1.982, 7.427, 12.231], [4.138, 5.215, 8.169], [7.196, 8.347, 5.896], [1.606, 5.368, 10.612], [7.578, 8.104, 11.752], [1.911, 0.938, 9.394], [0.45, 0.006, 11.719], [1.664, 9.824, 9.289], [5.812, 4.346, 12.963], [1.435, 9.415, 7.747], [3.192, 10.084, 5.859], [8.231, 4.339, 5.206], [9.826, 1.173, 11.806], [5.116, 2.912, 7.632], [6.744, 0.899, 8.422], [8.414, 6.73, 9.617], [7.1, 5.345, 5.888], [7.702, 2.66, 6.933], [7.386, 6.855, 8.392], [3.018, 9.157, 9.926], [7.171, 6.848, 5.208], [1.345, 3.863, 10.102], [4.925, 5.799, 9.486], [2.71, 1.439, 10.714], [7.768, 3.084, 11.317], [4.424, 9.979, 9.691], [8.478, 6.866, 11.217], [7.135, 9.505, 11.068], [1.708, 10.411, 6.491], [7.702, 8.119, 7.425], [9.097, 1.572, 5.118], [4.698, 5.444, 13.629], [3.322, 5.252, 12.749], [4.488, 10.1, 8.088], [6.295, 1.896, 7.23], [0.434, 9.623, 10.327], [0.304, 9.394, 12.885], [5.653, 8.899, 5.914], [4.717, 10.113, 6.479], [10.487, 3.394, 6.421], [2.522, 3.011, 10.872], [2.7, 6.122, 11.535], [3.909, 6.503, 10.527], [4.751, 5.814, 23.882], [1.073, 5.885, 20.159], [10.137, 5.058, 17.149], [6.19, 9.317, 22.355], [1.959, 4.109, 19.629], [6.43, 0.097, 14.952], [3.577, 5.696, 20.122], [10.392, 1.651, 18.411], [2.336, 9.51, 16.828], [8.834, 2.367, 19.552], [6.219, 0.492, 18.096], [4.598, 7.202, 17.839], [2.309, 5.816, 23.831], [0.939, 2.316, 22.35], [10.002, 9.316, 23.882], [5.075, 0.567, 22.064], [6.339, 5.513, 20.287], [7.703, 10.489, 16.575], [4.27, 9.889, 16.833], [10.324, 7.566, 22.067], [5.428, 9.009, 18.284], [5.076, 7.565, 22.068], [3.57, 2.528, 19.705], [10.325, 4.067, 22.066], [2.669, 0.599, 19.88], [2.309, 2.317, 23.823], [8.264, 2.236, 13.941], [8.855, 4.065, 23.459], [6.192, 2.316, 22.36], [7.728, 4.106, 19.67], [10.002, 5.816, 23.882], [2.661, 7.534, 19.816], [6.555, 9.416, 20.1], [5.075, 4.065, 22.068], [2.351, 0.564, 21.868], [1.943, 0.175, 15.185], [0.94, 5.817, 22.356], [2.309, 9.32, 23.828], [3.603, 4.064, 23.456], [7.56, 2.319, 23.838], [7.603, 4.062, 21.875], [10.184, 1.613, 16.28], [4.855, 4.23, 19.607], [3.312, 6.144, 16.686], [7.603, 0.571, 21.875], [3.316, 4.492, 17.989], [7.602, 7.566, 21.874], [4.75, 9.315, 23.879], [3.603, 0.564, 23.453], [0.636, 3.565, 18.148], [6.189, 5.815, 22.358], [2.576, 7.839, 15.548], [3.604, 7.564, 23.457], [7.56, 9.319, 23.828], [1.278, 9.282, 20.284], [2.353, 4.068, 21.869], [3.768, 9.375, 19.57], [8.854, 7.565, 23.458], [10.003, 2.315, 23.879], [10.324, 0.565, 22.064], [1.938, 7.682, 17.99], [6.279, 2.453, 20.271], [4.75, 2.313, 23.882], [1.074, 2.141, 20.186], [7.619, 2.002, 16.642], [7.379, 0.789, 19.713], [7.56, 5.817, 23.83], [1.658, 0.55, 18.142], [9.67, 6.942, 16.799], [2.352, 7.566, 21.873], [0.94, 9.316, 22.354], [8.855, 0.566, 23.458], [7.708, 0.615, 13.782], [5.273, 6.936, 13.616], [8.792, 2.63, 15.519], [1.951, 0.658, 11.948], [8.999, 4.337, 15.769], [0.314, 9.148, 16.362], [9.005, 5.283, 18.817], [5.017, 2.392, 16.425], [8.932, 0.101, 18.437], [0.681, 7.415, 15.879], [0.162, 0.089, 15.357], [7.601, 6.832, 15.154], [4.121, 9.333, 13.718], [8.956, 10.26, 14.829], [7.125, 8.629, 17.193], [1.359, 5.701, 16.274], [9.209, 7.94, 19.374], [6.262, 4.018, 18.217]]}, "structure_after_r2SCAN": {"cell_angstrom": [10.5, 10.5, 29.0], "elements": "Si O O O O O O O O O Si O Si O O Si Si Si O O O O Si O O O O O Si O O Si O O O Si Si O O O O O O O O Si O Si O O Si Si Si O Si Si Si Si O O Si O O Si O O O Si O O Si O O O Hf Hf Hf O O Hf Hf O O O O Hf O O O Hf O O Hf O O O Hf O O Hf Hf Hf O Hf O O O O Hf O Hf O O O Hf Hf O O O O Hf O Hf O Hf O O O O Hf O O O O O O O Hf O O O O Hf Hf Al O Al O O O O Ra O Al Al Ra Ra O O O Ra O", "tags": "101111111000101100001001001001001111110001001000101111111000110011000111211211111111222211121212121221211221222221112122212122121222112111211222111111111111111111", "positions_angstrom": [[6.832, 4.307, 11.585], [1.604, 3.578, 8.528], [9.032, 1.664, 9.422], [10.397, 3.422, 10.67], [7.903, 5.507, 11.894], [8.129, 9.705, 9.739], [7.151, 0.048, 12.124], [5.928, 4.703, 10.253], [5.64, 9.202, 10.433], [5.848, 6.997, 8.891], [1.526, 3.075, 6.995], [8.261, 9.441, 5.264], [9.218, 2.323, 10.879], [1.726, 1.472, 6.929], [10.037, 7.032, 11.61], [0.507, 7.627, 12.76], [8.939, 3.014, 5.91], [4.393, 4.19, 6.937], [9.164, 0.213, 7.387], [5.529, 4.785, 5.878], [4.238, 0.844, 10.515], [5.599, 0.946, 6.092], [9.341, 0.075, 5.769], [0.113, 6.992, 14.148], [7.541, 5.536, 7.448], [2.897, 3.779, 6.331], [4.413, 4.842, 15.142], [0.413, 10.182, 5.507], [8.28, 0.438, 8.707], [2.037, 7.362, 12.218], [4.138, 5.215, 8.169], [7.196, 8.347, 5.896], [1.64, 5.315, 10.608], [7.623, 8.043, 11.684], [1.915, 0.89, 9.398], [0.48, -0.09, 11.721], [1.674, 9.776, 9.293], [5.844, 4.227, 12.883], [1.435, 9.415, 7.747], [3.192, 10.084, 5.859], [8.231, 4.339, 5.206], [9.867, 1.08, 11.767], [5.116, 2.912, 7.632], [6.744, 0.899, 8.422], [8.456, 6.69, 9.566], [7.1, 5.345, 5.888], [7.702, 2.66, 6.933], [7.386, 6.855, 8.392], [3.031, 9.092, 9.885], [7.171, 6.848, 5.208], [1.368, 3.81, 10.118], [4.948, 5.777, 9.483], [2.724, 1.373, 10.722], [7.795, 3.025, 11.266], [4.43, 9.924, 9.691], [8.525, 6.808, 11.171], [7.144, 9.437, 11.011], [1.708, 10.411, 6.491], [7.702, 8.119, 7.425], [9.097, 1.572, 5.118], [4.736, 5.297, 13.598], [3.352, 5.132, 12.716], [4.488, 10.1, 8.088], [6.295, 1.896, 7.23], [0.45, 9.546, 10.318], [0.318, 9.275, 12.862], [5.653, 8.899, 5.914], [4.717, 10.113, 6.479], [10.487, 3.394, 6.421], [2.549, 2.949, 10.861], [2.741, 6.049, 11.542], [3.941, 6.456, 10.534], [4.749, 5.439, 23.754], [1.052, 5.514, 20.021], [10.131, 4.735, 17.065], [6.188, 8.942, 22.227], [1.94, 3.762, 19.52], [6.403, -0.041, 14.838], [3.544, 5.317, 20.048], [10.374, 1.33, 18.275], [2.32, 9.182, 16.786], [8.822, 2.015, 19.437], [6.211, 0.16, 17.955], [4.395, 6.903, 17.944], [2.307, 5.441, 23.703], [0.937, 1.941, 22.222], [10.0, 8.941, 23.754], [5.073, 0.192, 21.936], [6.316, 5.129, 20.18], [7.678, 10.176, 16.463], [4.266, 9.526, 16.662], [10.322, 7.191, 21.939], [5.424, 8.677, 18.144], [5.074, 7.19, 21.94], [3.556, 2.156, 19.584], [10.323, 3.692, 21.938], [2.641, 0.274, 19.765], [2.307, 1.941, 23.695], [8.316, 2.036, 13.833], [8.854, 3.689, 23.331], [6.191, 1.941, 22.232], [7.706, 3.75, 19.537], [10.0, 5.44, 23.754], [2.686, 7.19, 19.656], [6.53, 9.062, 19.954], [5.073, 3.69, 21.94], [2.349, 0.188, 21.74], [1.958, -0.151, 15.129], [0.938, 5.442, 22.228], [2.307, 8.944, 23.7], [3.601, 3.688, 23.328], [7.558, 1.944, 23.71], [7.601, 3.686, 21.747], [10.238, 1.33, 16.145], [4.826, 3.874, 19.498], [3.281, 5.8, 16.608], [7.601, 0.196, 21.747], [3.305, 4.157, 17.884], [7.6, 7.19, 21.746], [4.748, 8.94, 23.751], [3.601, 0.189, 23.325], [0.637, 3.22, 18.026], [6.188, 5.44, 22.23], [2.582, 7.498, 15.504], [3.602, 7.189, 23.329], [7.558, 8.944, 23.7], [1.278, 8.924, 20.166], [2.351, 3.692, 21.741], [3.726, 9.09, 19.386], [8.852, 7.19, 23.33], [10.002, 1.939, 23.751], [10.322, 0.19, 21.936], [1.801, 7.329, 17.892], [6.277, 2.075, 20.148], [4.749, 1.938, 23.754], [1.048, 1.79, 20.073], [7.684, 1.701, 16.547], [7.37, 0.43, 19.574], [7.558, 5.442, 23.702], [1.617, 0.22, 18.035], [9.693, 6.611, 16.702], [2.35, 7.19, 21.745], [0.938, 8.941, 22.226], [8.854, 0.19, 23.33], [7.708, 0.443, 13.723], [5.331, 6.768, 13.588], [8.843, 2.347, 15.429], [1.974, 0.574, 11.942], [9.031, 4.053, 15.653], [0.308, 8.841, 16.256], [8.989, 4.924, 18.714], [5.013, 2.075, 16.309], [8.911, -0.239, 18.28], [0.717, 7.096, 15.851], [0.172, -0.217, 15.26], [7.792, 6.534, 14.882], [4.153, 9.159, 13.804], [8.944, 10.016, 14.716], [7.029, 8.298, 16.957], [1.367, 5.342, 16.165], [9.303, 7.592, 19.238], [6.232, 3.67, 18.113]]}, "run_times": ["melt and quench of 2 cells with the learned potential PET-MAD, 64 runs (162 atoms): 1,942 to 4,843 s each on 4 vCPUs (AMD EPYC, Intel Xeon).", "r²SCAN relaxation, 128 runs (162 atoms): 213 to 3,487 s each on 16 vCPUs (AMD EPYC, Intel Xeon).", "HSE06 single point, 4 runs (162 atoms): 489 to 642 s each on 16 vCPUs (AMD EPYC)."]}